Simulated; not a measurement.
{"molecule": "BCl(NMe2)2", "what": "How chlorobis(dimethylamino)borane ionises, takes up an electron and breaks into ions, in the gas", "formula": "C4H12BClN2", "ligands": {"NMe2": "dimethylamido"}, "about": "Each species is calculated as one molecule in vacuum, in its lowest form found. Molecules are chosen to fill series, and some have never been made.", "series": ["The ions of MCl(NMe2)2, in the gas", "The ions of B(NMe2)2X, in the gas", "The ions of BClX2, in the gas", "The ions of BCl₃₋ₙ(NMe2)ₙ, in the gas", "The ions of BCl(NMe2)ₙ, in the gas", "Ions by the loss of Cl from MCl(NMe2)2, in the gas", "Ions by the loss of X from B(NMe2)2X, in the gas", "Ions by the loss of Cl from BClX2, in the gas", "Ions by the loss of Cl from BCl₃₋ₙ(NMe2)ₙ, in the gas", "Ions by the loss of Cl from BCl(NMe2)ₙ, in the gas", "Ions by the loss of NMe2 from MCl(NMe2)2, in the gas", "Ions by the loss of NMe2 from B(NMe2)2X, in the gas", "Ions by the loss of X from BClX2, in the gas", "Ions by the loss of NMe2 from BCl₃₋ₙ(NMe2)ₙ, in the gas"], "method": {"program": "PySCF 2.15.1, with density fitting. Our own code converges most of its orbitals, by direct minimisation, moves the atoms, and does some of its sums in a faster order.", "structures": "Relaxed in ωB97X-D3(BJ) and def2-TZVP (def2-SVP on C and H past 12 atoms), with core potentials beyond Kr, and with diffuse s and p functions for an anion. Differences of its forces gave the harmonic vibrations. Hirshfeld's charges and spins rest on spherical, spin-restricted Hartree–Fock atoms in their ground configurations, with fractional fillings.", "search": "A neutral's shapes, conformers and spins were searched with the learned potential OrbMol-v2, and then with DFT. Each ion was relaxed in its likely spins, first in def2-SVP, from the neutral's structure, from forms that the potential proposed and, with up to 8 atoms, from stretched and bent ones. NMe2⁺ also started with a hydrogen moved on to the radical's N, O or S. An ion is given in the lowest form that any start reached, even if its bonds changed. Other isomers weren't searched for, and may lie lower.", "energies": "Differences of single points on those structures, with all electrons and scalar relativity (X2C), in x2c-TZVPPall with diffuse s, p and d functions (on H, x2c-TZVPall with a diffuse s). Each electronic state is the lowest found in ωB97X-D3(BJ), and the other methods start from it. Open shells are unrestricted, and so is a singlet where that was found to lower it. The main method is ωB97M-V, whose VV10 term is added after convergence, and B2GP-PLYP is a double hybrid. Each species has the spin that is lowest in ωB97M-V, unless all three other functionals put another lower. PBE0, and r²SCAN more so, tend to spread a hole or an extra electron too widely, which makes such ions too stable. An anion counts only if it holds its electron, in ωB97M-V and at its own structure, since the energy of one that doesn't depends on the basis.", "CCSD(T)": "On BHandHLYP's determinant of the same state, in x2c-QZVPPall with diffuse s to f functions (on H, x2c-TZVPPall with diffuse s and p). The empty orbitals are cut to the natural ones with fillings over about 10⁻⁴, and MP2 adds the rest. The valence is correlated, with the outer core of groups 1 to 12 and the filled d shell of groups 13 and 14. It isn't extrapolated to a complete basis.", "shared_terms": "Every method's value includes the same spin–orbit shift, from two-component X2C with Boettger's screening, in a split-valence basis, with 30% exact and 70% non-collinear Slater exchange, whose spin part is scaled where a transition metal's spin would otherwise change. In tests that scaling itself lowered a state by up to 0.14 eV (2% of an ionisation energy), and which states had it isn't recorded. The shift can also miss much of a degenerate level's lowering, which matters most in small radicals of heavy metals. Adiabatic values and thresholds are for 0 K, with the same unscaled zero-point energies. Vertical ones have none. An affinity is positive where the anion lies below the neutral.", "neutrals_whose_search_was_refined_in_PBE0-D3(BJ)_in_dft": ["BCl(NMe2)2", "B(NMe2)2", "BCl(NMe2)", "NMe2"]}, "checks_against_measurements": ["On 58 measured vertical ionisation energies of main-group molecules (all closed-shell, and mostly halides, hydrides and organics), ωB97M-V is off by a mean of 0.14 eV (1.3%), which passes the limit of 3% that was set beforehand, as do its trends. Its mean signed error is -0.7%, and its largest is 0.64 eV. Its differences between related molecules are 8% off, and 123 of the 123 that are clearly not zero have the right sign. The other methods' mean errors are PBE0-D3(BJ) 2.6% on 58, r²SCAN-D4 3.9% on 58, B2GP-PLYP-D3(BJ) 1.5% on 58, CCSD(T) 0.8% on 57.", "On 34 measured adiabatic ionisation energies of main-group molecules (mostly small hydrides, halides and alkyls, and none of Ga, In, Sn or Zn), ωB97M-V is off by a mean of 0.16 eV (1.6%), which passes the limit of 3% that was set beforehand, as do its trends. It had no case like this one, so this counts as unchecked.", "On 16 measured thresholds of dissociative ionisation (of halomethanes, three hydrides and three carbonyls), ωB97M-V is off by a mean of 0.25 eV (2.1%), which passes the limit of 3% that was set beforehand, as do its trends. It had no case like this one, so this counts as unchecked.", "Vertical affinities and the other thresholds have no check of their own."], "check_of_the_search": "120 of these molecules, of up to 25 atoms, were drawn at random and calculated again from other starts, with twice the search. Of 63 main-group ones, 59 kept their ionisation energies and adiabatic affinity within 0.05 eV (about 0.5% of an ionisation energy), and in 1 a value changed by over 0.2 eV or only one search found the ion. Of 57 with a transition metal, 54 kept their ionisation energies and adiabatic affinity within 0.05 eV (about 0.5% of an ionisation energy), and in none a value changed by over 0.2 eV or only one search found the ion.", "check_in_a_second_code": "Psi4 1.11 repeated ωB97M-V's single points for 56 small molecules drawn at random, from its own first guess and with no search for the electronic state. Of 99 adiabatic ionisation energies and affinities, 88 agree within 0.02 eV (about 0.2% of an ionisation energy, or 1% of an affinity), and 9 differ by over 0.1 eV. In 8 of those Psi4's total energies are the higher, as they would be if it stopped in a higher state. The median difference is 0.3 meV. ", "ionisation": {"vertical_ionisation_energy": {"eV": {"ωB97M-V": 8.2, "PBE0-D3(BJ)": 7.91, "r²SCAN-D4": 7.72, "B2GP-PLYP-D3(BJ)": 8.13, "CCSD(T)": 8.23}, "agreement": "They agree on its sign, and span 0.51 eV (6% of ωB97M-V's).", "of_which_eV": {"spin–orbit": 0.0}}, "adiabatic_ionisation_energy": {"eV": {"ωB97M-V": 7.97, "PBE0-D3(BJ)": 7.8, "r²SCAN-D4": 7.67, "B2GP-PLYP-D3(BJ)": 7.92, "CCSD(T)": 8.02}, "agreement": "They agree on its sign, and span 0.35 eV (4% of ωB97M-V's).", "of_which_eV": {"zero-point": -0.05, "spin–orbit": 0.0}}, "the_ion's_relaxation_from_the_neutral's_structure_in_ωB97M-V_eV": -0.18, "the_orbital_that_is_emptied_in_ωB97M-V": {"percent_on": {"N 2p": 76, "H 1s": 18}, "rms_radius_Å": 2.0, "without_that_electron_it_is_a": "doublet"}}, "attachment": {"notes": ["At the neutral's structure, BCl(NMe2)2⁻ isn't bound in these calculations, so no vertical affinity is given.", "No form of BCl(NMe2)2⁻ was found that holds its electron and lies less than 1 eV above BCl(NMe2)2, in ωB97X-D3(BJ) and without zero-point energy."]}, "breaking": {"a_threshold_is": "The least energy that an electron has to bring, for two parts at rest in their lowest forms. An ion can appear later than that, since no barrier or rate of breaking is calculated, and attachment happens only at the molecule's resonances, which aren't calculated either. A negative threshold means that the step gives out energy. To break a bond into neutrals or an ion pair, an electron usually has to excite the molecule first, which can take several eV more than the energy given. Only the breaks that are listed were calculated, and another, such as one within a ligand or the loss of H2 or HX, may need less.", "breaks": [{"parts": [{"species": "B(NMe2)2", "name": "bis(dimethylamido)boron", "spins": {"B(NMe2)2": "doublet", "B(NMe2)2⁺": "singlet", "B(NMe2)2⁻": "singlet"}, "in_ωB97M-V_eV": {"adiabatic ionisation energy": 4.81, "adiabatic electron affinity": -0.01}}, {"species": "Cl", "name": "chlorine atom", "spins": {"Cl": "doublet", "Cl⁺": "triplet", "Cl⁻": "singlet"}, "in_ωB97M-V_eV": {"adiabatic ionisation energy": 12.99, "adiabatic electron affinity": 3.59}}], "thresholds": [{"bond dissociation energy at 0 K": "BCl(NMe2)2 → B(NMe2)2 + Cl", "eV": {"ωB97M-V": 5.32, "PBE0-D3(BJ)": 5.13, "r²SCAN-D4": 5.07, "B2GP-PLYP-D3(BJ)": 5.16, "CCSD(T)": 5.21}, "agreement": "They agree on its sign, and span 0.25 eV (5% of ωB97M-V's).", "of_which_eV": {"zero-point": -0.1, "spin–orbit": -0.04}}, {"dissociative ionisation": "e⁻ + BCl(NMe2)2 → B(NMe2)2⁺ + Cl + 2 e⁻", "eV": {"ωB97M-V": 10.13, "PBE0-D3(BJ)": 10.15, "r²SCAN-D4": 10.17, "B2GP-PLYP-D3(BJ)": 10.0, "CCSD(T)": 10.14}, "agreement": "They agree on its sign, and span 0.17 eV (2% of ωB97M-V's).", "of_which_eV": {"zero-point": -0.04, "spin–orbit": -0.04}, "dissociation_energy_of_BCl(NMe2)2⁺_into_these_in_ωB97M-V_eV": 2.16}, {"dissociative ionisation": "e⁻ + BCl(NMe2)2 → B(NMe2)2 + Cl⁺ + 2 e⁻", "eV": {"ωB97M-V": 18.31, "PBE0-D3(BJ)": 18.11, "r²SCAN-D4": 18.1, "B2GP-PLYP-D3(BJ)": 18.04, "CCSD(T)": 18.11}, "agreement": "They agree on its sign, and span 0.27 eV (1% of ωB97M-V's).", "of_which_eV": {"zero-point": -0.1, "spin–orbit": -0.01}, "dissociation_energy_of_BCl(NMe2)2⁺_into_these_in_ωB97M-V_eV": 10.34}, {"dissociative attachment": "e⁻ + BCl(NMe2)2 → B(NMe2)2⁻ + Cl", "eV": {"ωB97M-V": 5.33, "PBE0-D3(BJ)": 5.36, "r²SCAN-D4": 5.3, "B2GP-PLYP-D3(BJ)": 5.33, "CCSD(T)": 5.2}, "agreement": "They agree on its sign, and span 0.16 eV (3% of ωB97M-V's).", "of_which_eV": {"zero-point": -0.19, "spin–orbit": -0.04}}, {"dissociative attachment": "e⁻ + BCl(NMe2)2 → B(NMe2)2 + Cl⁻", "eV": {"ωB97M-V": 1.74, "PBE0-D3(BJ)": 1.61, "r²SCAN-D4": 1.5, "B2GP-PLYP-D3(BJ)": 1.65, "CCSD(T)": 1.68}, "agreement": "They agree on its sign, and span 0.24 eV (14% of ωB97M-V's).", "of_which_eV": {"zero-point": -0.1, "spin–orbit": 0.0}}, {"ion pair": "e⁻ + BCl(NMe2)2 → B(NMe2)2⁺ + Cl⁻ + e⁻", "eV": {"ωB97M-V": 6.55, "PBE0-D3(BJ)": 6.63, "r²SCAN-D4": 6.6, "B2GP-PLYP-D3(BJ)": 6.49, "CCSD(T)": 6.61}, "agreement": "They agree on its sign, and span 0.14 eV (2% of ωB97M-V's).", "of_which_eV": {"zero-point": -0.04, "spin–orbit": 0.0}}]}, {"parts": [{"species": "BCl(NMe2)", "name": "chloro(dimethylamido)boron", "spins": {"BCl(NMe2)": "doublet", "BCl(NMe2)⁺": "singlet", "BCl(NMe2)⁻": "singlet"}, "in_ωB97M-V_eV": {"adiabatic ionisation energy": 6.27, "adiabatic electron affinity": 0.65}}, {"species": "NMe2", "name": "dimethylaminyl radical", "spins": {"NMe2": "doublet", "NMe2⁺": "singlet", "NMe2⁻": "singlet"}, "in_ωB97M-V_eV": {"adiabatic ionisation energy, to NMe2⁺ (rearranged)": 5.76, "adiabatic electron affinity": 0.47}, "notes": ["NMe2⁺ has 1 stretched or broken C–H bond (1.97 Å) and 1 new N–H contact at a bonding distance (1.02 Å).", "In the search's def2-SVP, the lowest form with the neutral's bonds is a triplet 3.2 eV higher, which may not be a minimum."]}], "thresholds": [{"bond dissociation energy at 0 K": "BCl(NMe2)2 → BCl(NMe2) + NMe2", "eV": {"ωB97M-V": 4.83, "PBE0-D3(BJ)": 4.56, "r²SCAN-D4": 4.35, "B2GP-PLYP-D3(BJ)": 4.71, "CCSD(T)": 4.79}, "agreement": "They agree on its sign, and span 0.48 eV (10% of ωB97M-V's).", "of_which_eV": {"zero-point": -0.21, "spin–orbit": 0.0}}, {"dissociative ionisation": "e⁻ + BCl(NMe2)2 → BCl(NMe2)⁺ + NMe2 + 2 e⁻", "eV": {"ωB97M-V": 11.1, "PBE0-D3(BJ)": 11.06, "r²SCAN-D4": 10.9, "B2GP-PLYP-D3(BJ)": 11.06, "CCSD(T)": 11.22}, "agreement": "They agree on its sign, and span 0.32 eV (3% of ωB97M-V's).", "of_which_eV": {"zero-point": -0.19, "spin–orbit": 0.0}, "dissociation_energy_of_BCl(NMe2)2⁺_into_these_in_ωB97M-V_eV": 3.13}, {"dissociative ionisation": "e⁻ + BCl(NMe2)2 → BCl(NMe2) + NMe2⁺ (rearranged) + 2 e⁻", "eV": {"ωB97M-V": 10.59, "PBE0-D3(BJ)": 10.45, "r²SCAN-D4": 10.34, "B2GP-PLYP-D3(BJ)": 10.44, "CCSD(T)": 10.52}, "agreement": "They agree on its sign, and span 0.25 eV (2% of ωB97M-V's).", "of_which_eV": {"zero-point": -0.06, "spin–orbit": 0.0}, "dissociation_energy_of_BCl(NMe2)2⁺_into_these_in_ωB97M-V_eV": 2.62}, {"dissociative attachment": "e⁻ + BCl(NMe2)2 → BCl(NMe2)⁻ + NMe2", "eV": {"ωB97M-V": 4.18, "PBE0-D3(BJ)": 4.17, "r²SCAN-D4": 4.01, "B2GP-PLYP-D3(BJ)": 4.27, "CCSD(T)": 4.18}, "agreement": "They agree on its sign, and span 0.26 eV (6% of ωB97M-V's).", "of_which_eV": {"zero-point": -0.28, "spin–orbit": 0.0}}, {"dissociative attachment": "e⁻ + BCl(NMe2)2 → BCl(NMe2) + NMe2⁻", "eV": {"ωB97M-V": 4.37, "PBE0-D3(BJ)": 4.16, "r²SCAN-D4": 3.95, "B2GP-PLYP-D3(BJ)": 4.24, "CCSD(T)": 4.27}, "agreement": "They agree on its sign, and span 0.42 eV (10% of ωB97M-V's).", "of_which_eV": {"zero-point": -0.29, "spin–orbit": 0.0}}, {"ion pair": "e⁻ + BCl(NMe2)2 → BCl(NMe2)⁻ + NMe2⁺ (rearranged) + e⁻", "eV": {"ωB97M-V": 9.94, "PBE0-D3(BJ)": 10.06, "r²SCAN-D4": 10.0, "B2GP-PLYP-D3(BJ)": 10.0, "CCSD(T)": 9.91}, "agreement": "They agree on its sign, and span 0.15 eV (2% of ωB97M-V's).", "of_which_eV": {"zero-point": -0.13, "spin–orbit": 0.0}}]}], "notes": ["In ωB97M-V the lowest dissociative ionisation here is e⁻ + BCl(NMe2)2 → B(NMe2)2⁺ + Cl + 2 e⁻, at 10.13 eV. It's the lowest in the other methods too.", "In ωB97M-V the lowest dissociative attachment here is e⁻ + BCl(NMe2)2 → B(NMe2)2 + Cl⁻, at 1.74 eV. It's the lowest in the other methods too."]}, "structures": [{"species": "BCl(NMe2)2", "spin": "singlet", "in_ωB97X-D3(BJ)": {"parts": [{"part": "B", "count": 1, "Hirshfeld_charge_e": 0.18}, {"part": "Cl", "count": 1, "distances_Å": {"B–Cl": 1.808}, "Hirshfeld_charge_e": -0.13}, {"part": "NMe2", "count": 2, "distances_Å": {"B–N": 1.416}, "Hirshfeld_charge_e": -0.03}], "angles_degrees": {"Cl–B–N": [118], "N–B–N": [125]}, "zero_point_energy_eV": 4.719, "atoms_Å": "B 0.000 0.000 0.000; Cl -1.315 1.126 0.522; C -0.616 -1.635 1.836; N 0.294 -1.105 0.836; C 1.605 -1.727 0.886; H -0.246 -1.439 2.859; H -1.609 -1.182 1.736; H -0.720 -2.729 1.719; H 2.333 -1.152 0.301; H 1.592 -2.768 0.513; H 1.965 -1.754 1.931; C 1.284 -0.745 -2.035; N 0.666 0.284 -1.217; C 0.674 1.588 -1.857; H 1.052 -1.744 -1.647; H 2.383 -0.633 -2.091; H 0.892 -0.687 -3.066; H 0.247 2.348 -1.194; H 1.707 1.886 -2.108; H 0.089 1.577 -2.795"}}, {"species": "BCl(NMe2)2⁺", "spin": "doublet", "⟨S²⟩_in_ωB97M-V": 0.75, "starts_relaxed": {"by the learned potential": 26, "by DFT": 2}, "in_ωB97X-D3(BJ)": {"parts": [{"part": "B", "count": 1, "Hirshfeld_charge_e": 0.21, "Hirshfeld_spin": 0.02}, {"part": "Cl", "count": 1, "distances_Å": {"B–Cl": 1.748}, "Hirshfeld_charge_e": -0.01, "Hirshfeld_spin": 0.05}, {"part": "NMe2", "count": 1, "distances_Å": {"B–N": 1.525}, "Hirshfeld_charge_e": 0.6, "Hirshfeld_spin": 0.9}, {"part": "NMe2", "count": 1, "distances_Å": {"B–N": 1.367}, "Hirshfeld_charge_e": 0.19, "Hirshfeld_spin": 0.03}], "angles_degrees": {"Cl–B–N": [111, 128], "N–B–N": [121]}, "zero_point_energy_eV": 4.672, "atoms_Å": "B 0.000 0.000 0.000; Cl -0.468 1.442 0.870; C -1.372 -1.759 1.294; N -0.088 -1.237 0.889; C 1.101 -1.756 1.522; H -1.455 -1.713 2.394; H -2.185 -1.191 0.827; H -1.427 -2.822 1.000; H 1.973 -1.605 0.871; H 0.970 -2.814 1.786; H 1.263 -1.179 2.454; C 0.745 -1.374 -1.949; N 0.419 -0.105 -1.297; C 0.551 1.054 -2.185; H 0.606 -2.222 -1.266; H 1.790 -1.364 -2.297; H 0.091 -1.526 -2.821; H 0.300 1.978 -1.651; H 1.587 1.121 -2.552; H -0.123 0.940 -3.047"}}], "run_times": ["ωB97X-D3(BJ) relaxations of a neutral species, with its vibrations, and its single points in four functionals and with spin–orbit coupling, and its ions at that structure, its Hartree–Fock orbitals and its dipole in small fields, in PySCF, 2 runs (19 to 20 atoms): 553 to 713 s each on 8 vCPUs (AMD EPYC, Intel Xeon).", "CCSD(T) in a quadruple-zeta basis, in PySCF, 3 runs (20 atoms): 524 to 8,895 s each on 32 vCPUs (AMD EPYC).", "search over the ions' shapes, conformers and spins, with the learned potential OrbMol-v2, 4 runs (9 to 20 atoms): 34 to 134 s each on 4 vCPUs (AMD EPYC).", "ωB97X-D3(BJ) relaxations of a cation, with its vibrations, and its single points in four functionals and with spin–orbit coupling, in PySCF, 2 runs (19 to 20 atoms): 393 to 1,234 s each on 8 vCPUs (AMD EPYC).", "ωB97X-D3(BJ) relaxations of an anion, in PySCF (20 atoms): 515 s on 8 vCPUs (Intel Xeon).", "CCSD(T) in a quadruple-zeta basis, in PySCF, 5 runs (19 atoms): 402 to 3,509 s each on 16 vCPUs (AMD EPYC, Intel Xeon).", "ωB97X-D3(BJ) relaxations of an anion, with its vibrations, and its single points in four functionals and with spin–orbit coupling, in PySCF (19 atoms): 522 s on 8 vCPUs (AMD EPYC).", "ωB97X-D3(BJ) relaxations of a neutral species, with its vibrations, and its single points in four functionals and with spin–orbit coupling, and its ions at that structure, its Hartree–Fock orbitals and its dipole in small fields, in PySCF, 3 runs (1 to 11 atoms): 20 to 784 s each on 4 vCPUs (AMD EPYC).", "CCSD(T) in a quadruple-zeta basis, in PySCF, 6 runs (1 to 9 atoms): 6 to 250 s each on 4 vCPUs (AMD EPYC, Intel Xeon).", "ωB97X-D3(BJ) relaxations of a cation, with its vibrations, and its single points in four functionals and with spin–orbit coupling, in PySCF, 3 runs (1 to 11 atoms): 14 to 585 s each on 4 vCPUs (AMD EPYC, Intel Xeon).", "ωB97X-D3(BJ) relaxations of an anion, with its vibrations, and its single points in four functionals and with spin–orbit coupling, in PySCF, 3 runs (1 to 11 atoms): 13 to 933 s each on 4 vCPUs (AMD EPYC).", "CCSD(T) in a quadruple-zeta basis, in PySCF, 6 runs (11 atoms): 123 to 742 s each on 8 vCPUs (AMD EPYC, Intel Xeon)."]}